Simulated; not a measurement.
{"formula": "ErCo9Si2", "space_group": "I4_1/amd", "property": "orbital make-up of the electronic states", "method": {"name": "r²SCAN, with Löwdin's projections of the states", "program": "our DFT code", "known_error": "In our tests on 61 crystals, our DFT code and VASP agreed within 0.05 eV on a centre and 1 point on a share nine times in ten, but another choice of orbitals often changes a share by 10 to 60% of itself, and typically moves a centre by 0.1 eV, or by 0.3 for an early metal's d and 0.7 for a metal's p."}, "notes": ["Our DFT code projects the states on free atoms' orbitals, made orthogonal by Löwdin's method, and our own script averages over energy, so counts and shares are approximate.", "A shell's centre is the mean energy of the middle 80% of its filled states, over all its element's atoms, and its marks are the means around their 10% and 90% points. Its count includes its share of the bonds, so a formally empty shell has one too.", "Energies are from the Fermi level, and states are counted down to −12 eV, or −17 for Er 5d and Si 3p. A shell may have gaps between its marks, so its centre is a mean and needn't be a level. Weight in a distant band can pull a mark far out, and the centre too.", "Densities of states are of both spins, and are converged to about 5%, except beside narrow peaks and in dips. Those at the Fermi level are averaged over about 0.1 eV, so beside a steep edge they take in its tail.", "The rest of the states lies in shells that aren't named, such as most elements' outer s, or in no orbital, as between the atoms. Most metals' empty p shells aren't projected on, so their neighbours' counts and shares take in part of that weight.", "The d shell of Er is wide enough to take in part of the neighbours' states, so its weight in the filled states and at the Fermi level can be too high.", "The remaining notes are on the crystal's structure and ground state.", "Er is calculated as trivalent, with its 4f electrons held in the core, so their moment and levels are left out. Its PAW file is pslibrary's, regenerated with an added f projector that was set by agreement with VASP.", "r²SCAN puts the magnetic metals Cr, Fe and Co too low in energy beside many of their compounds, so one that has been made can seem unstable, most of all where that element is among its competing phases.", "r²SCAN can give a metal moments that are too large, or that the real one lacks, and can choose the wrong order."], "values": {"filled_shells": {"Er 5d": {"electrons_per_atom": 2.3, "centre_eV": -2.84, "lower_mark_eV": -6.1, "upper_mark_eV": -0.6}, "Co 3d": {"electrons_per_atom": 7.8, "centre_eV": -2.55, "lower_mark_eV": -4.6, "upper_mark_eV": -0.7}, "Si 3p": {"electrons_per_atom": 3.2, "centre_eV": -4.81, "lower_mark_eV": -7.0, "upper_mark_eV": -1.5}}, "states_at_the_fermi_level_per_eV_per_atom": 0.8, "mean_states_per_eV_per_atom_in_ranges_from_the_fermi_level": {"−1.5 to 0 eV": 1.02, "−0.3 to 0 eV": 0.97, "0 to 0.3 eV": 0.85, "0 to 1.5 eV": 0.86}, "shares_at_the_fermi_level_percent": {"Co 3d": 79, "Si 3p": 7, "Er 5d": 5, "the rest": 9}, "states_at_the_fermi_level_per_eV_per_atom_of_its_element": {"Er 5d": 0.46, "Co 3d": 0.84, "Si 3p": 0.34}}, "structure": {"origin_choice": 2, "cell": {"a": 9.541, "c": 6.353}, "sites": [["Er", "4a", 0, 0.75, 0.125], ["Co", "4b", 0, 0.25, 0.375], ["Co", "32i", 0.1213, 0.0431, 0.1866], ["Si", "8d", 0, 0, 0.5]], "relaxed_in": "r²SCAN", "starting_structure": "a calculated one from the Materials Project"}, "ground_state": {"method": "r²SCAN", "program": "our DFT code", "energy_above_hull_meV_per_atom": 92, "magnetic_order_without_4f_moments": "ferromagnetic"}, "notes_on_the_results": {"notes": ["Within 1.5 eV of the Fermi level the density of states, per eV and atom and averaged over about 0.1 eV, is highest (1.38) at the lower end of that range. Within 1.5 eV of the Fermi level it is lowest (0.48) at the upper end of that range."]}, "run_times": {"this_property": ["Our DFT code, r²SCAN single point with density of states (24 atoms, 7×7×7 k-mesh, 13×13×13 k-mesh for the density of states, spin-polarised): 4.3 min on 16 vCPUs (AMD EPYC)."]}}